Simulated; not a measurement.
{"formula": "Sr2MgAg7", "space_group": "P-4m2", "property": "Bader charges", "method": {"name": "r²SCAN, with Bader's analysis of the density", "program": "our DFT code", "known_error": "In our tests on over 100 crystals, our DFT code's and VASP's mean charges of an element differed by 0.01 e in the median, and by about 0.3 e at most, in perchlorates, where our DFT code's match a calculation with all the electrons."}, "notes": ["Sites are numbered by element in the order of the structure's list, and are given only where an element's atoms differ by 0.05 e or more.", "A Bader charge is not an oxidation state: in a salt it's usually smaller, and in an alloy it also counts how the atoms share the space.", "Our own script averages the atoms' charges, and gives any maximum of the density on a bond between two like atoms of a non-metal or metalloid to those atoms.", "Electrons between the atoms, as in an electride, count as an atom's unless the density has a maximum there."], "values": {"mean_charges_e": {"Sr": 1.41, "Mg": 1.43, "Ag": -0.61}, "charges_of_unlike_sites_e": {"Ag1": -0.68, "Ag2": -0.21, "Ag3": -0.21, "Ag4": -0.54, "Ag5": -1.03}, "mean_basin_volumes_Å3": {"Sr": 20.4, "Mg": 8.5, "Ag": 26.4}}, "structure": {"cell": {"a": 4.299, "c": 12.648}, "sites": [["Sr", "2g", 0, 0.5, 0.259], ["Mg", "1a", 0, 0, 0], ["Ag", "1b", 0.5, 0.5, 0], ["Ag", "1c", 0.5, 0.5, 0.5], ["Ag", "1d", 0, 0, 0.5], ["Ag", "2g", 0, 0.5, 0.6403], ["Ag", "2g", 0, 0.5, 0.8564]], "relaxed_in": "r²SCAN", "starting_structure": "a calculated one from the Alexandria database"}, "ground_state": {"method": "r²SCAN", "program": "our DFT code", "energy_above_hull_meV_per_atom": 66, "magnetic_order": "none"}, "run_times": {"this_property": ["Our DFT code, r²SCAN single point with Bader charges (10 atoms, 384 k-points): 49 s on 4 vCPUs (Intel Xeon)."]}}